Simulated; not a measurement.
{"title": "Diffusion of Ge through Ni₂Si, by Ni vacancies", "series": ["Ge in silicides, on a metal's site", "Guests in Ni₂Si, on the Ni site"], "method": "Plane-wave PAW DFT in our DFT code, in a neutral periodic cell of the ideal crystal, of fixed size, at 0 K, with no zero-point energy or spin–orbit coupling. The learned potential PET-OMat-S 1.0 proposed starting structures, and gives none of the values. r²SCAN relaxed them with quicker settings: a 2×2×2 k-mesh, a smearing of 0.2 eV, coarser grids, larger cores for a host's late metals, and plane waves that fade out around 390 eV. r²SCAN's energies are single points at those structures, on a 7×7×6 mesh (interpolated from a coarser one) with that cutoff at 510 eV and a search for lower electronic and magnetic states, and are extrapolated from a smearing of 0.1 eV to none. PBEsol, RPBE and optB86b-vdW gave single points on the coarse mesh, with spin only where r²SCAN has moments and with those structures stretched to each one's own lattice, and take r²SCAN's correction for the mesh.", "search": "The potential found 46 forms and tried 101 paths between them. r²SCAN then made 31 relaxations, screened the saddles that could matter by single points, and made 11 climbing-image elastic bands, from bent starts. No saddle's vibrations were calculated. The search allows one vacancy, within 4.6 Å of the guest, and at most one host atom on a wrong site, so it leaves out clusters of vacancies. This is diffusion through the perfect lattice, while in a real film grain boundaries are often much faster.", "definitions": "The migration barrier is the highest saddle of the lowest path found on which the guest can travel without end, over the defect's lowest form. The pair has to travel as a whole, so the vacancy must also get round the guest, or leave it and come back. A binding energy is positive where the two attract. The activation energies are the highest saddle over the lone guest on its site, with and without the cost of making the vacancy, and hold at low temperature while few guests are paired. But where a vacancy costs less than the binding energy, most guests on these sites are paired in equilibrium, so the one with equilibrium vacancies counts from the pair, and equals the migration barrier. Clusters aren't allowed for. A guest that prefers another sort of site has to pay that difference too. A removed host atom goes to a reservoir at either of two limits. Each is where the host meets that pure element (face-centred cubic Ni; diamond-cubic Si) or, if that comes first, where the other element's vacancies cost nothing. Each method has its own limits, which are named as in r²SCAN. These are outer bounds, which ignore antisites, the host's other compounds and any that the guest would form. A relaxation volume is by how much the defect would swell the crystal at a fixed shape (which the bulk modulus also assumes), and directions are on the conventional cell's three axes.", "known_errors": "Against measurements, the main method's activation energies with equilibrium vacancies, taken at a pure element's chemical potential or midway between the two and not at these records' narrower limits, were 51% off on average (2.25 eV, and at worst 101% too high, for Mo in MoSi₂) for 10 cases in TiC, ZrC, NbC, NiAl, MoSi₂, TiSi₂, CoSi₂ and TiN, and 9 were too high. That misses our mark for the values. The other functionals erred alike. The cell's size and the search's limits explain a part. The rest, which wasn't tested, is probably that real samples are off stoichiometry, and diffuse by clusters of defects or along boundaries. So diffusion in a real film may be many decades faster. The barrier wasn't checked apart from the other terms. In tests, a final mesh 1.6 times as dense moved 9 barriers by 0.01 eV on average (0.4% of their size, and 0.03 eV at most), and 21 vacancies' formation energies by 0.03 eV on average (1.4% of their size, and 0.13 eV at most). Cells of twice the size moved 14 barriers by 0.09 eV on average (3.0% of their size, and 0.39 eV at most), and 12 vacancies' formation energies by 0.07 eV on average (2.3% of their size, and 0.29 eV at most). VASP in our DFT code's place moved 7 barriers by 0.01 eV on average (0.3% of their size, and 0.02 eV at most), and 4 vacancies' formation energies by 0.01 eV on average (0.3% of their size, and 0.02 eV at most). The search can miss a lower path or form. Of 53 routes that a test searched again, twice as hard and with other potentials, 4 ended with a saddle or a resting form over 0.1 eV lower, and 2 with one that much higher, by up to 23% of the barrier. Binding energies are less sure in proportion. The denser mesh moved 7 of them by 0.03 eV on average (9% of their size, and 0.06 eV at most), and the larger cells moved 10 by 0.04 eV (10%, and 0.14 eV at most).", "host": {"name": "Ni₂Si", "structure": "Co₂Si type", "space_group": "Pnma (62)", "r²SCAN lattice constants, Å": [4.93, 3.698, 7.01], "r²SCAN bulk modulus, GPa": 219, "supercell": "96 sites, at least 10.19 Å from their images", "formation energy, eV per atom": {"r²SCAN": -0.53, "PBEsol": -0.62, "RPBE": -0.51, "optB86b-vdW": -0.54}, "r²SCAN mean Bader charges, e": {"Ni": -0.28, "Si": 0.56}, "r²SCAN chemical potentials, in eV from the pure elements'": {"Ni-rich": {"Ni": 0.0, "Si": -1.58}, "Si-rich": {"Ni": -0.79, "Si": 0.0}}}, "values": {"migration barrier, eV": {"r²SCAN": 1.18, "PBEsol": 1.19, "RPBE": 1.02, "optB86b-vdW": 1.09}, "vacancy's formation energy, eV": {"against pure Ni": {"r²SCAN": 1.15, "PBEsol": 1.26, "RPBE": 1.13, "optB86b-vdW": 1.16}, "Ni-rich": {"r²SCAN": 1.15, "PBEsol": 1.26, "RPBE": 1.13, "optB86b-vdW": 1.16}, "Si-rich": {"r²SCAN": 0.36, "PBEsol": 0.32, "RPBE": 0.36, "optB86b-vdW": 0.36}}, "activation energy with equilibrium vacancies, eV": {"Ni-rich": {"r²SCAN": 2.0, "PBEsol": 2.15, "RPBE": 1.84, "optB86b-vdW": 1.96}, "Si-rich": {"r²SCAN": 1.21, "PBEsol": 1.21, "RPBE": 1.07, "optB86b-vdW": 1.16}}, "binding energy of the lowest pair, eV": {"r²SCAN": 0.34, "PBEsol": 0.3, "RPBE": 0.31, "optB86b-vdW": 0.3}, "activation energy at a fixed concentration of vacancies, eV": {"r²SCAN": 0.85, "PBEsol": 0.89, "RPBE": 0.71, "optB86b-vdW": 0.8}, "the path's highest hop that moves the guest": {"in which": "the guest moves 2.46 Å", "its top over the lowest pair, eV": {"r²SCAN": 1.18, "PBEsol": 1.19, "RPBE": 0.93, "optB86b-vdW": 1.0}}, "directions": "That barrier is for travel along [0 1 0] or any equivalent. A vacancy that goes further than 4.6 Å from the guest wasn't tried, and might open more directions at that barrier.", "migration barrier in all three dimensions (an upper bound), eV": {"r²SCAN": 1.32, "PBEsol": 1.37, "RPBE": 1.16, "optB86b-vdW": 1.23}, "agreement": "r²SCAN, PBEsol, RPBE and optB86b-vdW put the migration barrier from 1.02 to 1.19 eV, a spread of 14% of r²SCAN's value."}, "rates": {"about": "Each is log₁₀ of a rate in s⁻¹, as ν exp(−E/kT) with that functional's energy. ν is 3 THz, the frequency in a sine-shaped well of the limiting hop's r²SCAN height, length and mass. That leaves out the entropy and the number of equivalent hops, which can add two or more decades, and an error of 0.1 eV is 0.75 decades at 400 °C.", "one pair's passages over the highest saddle": {"100 °C": {"r²SCAN": -3.5, "PBEsol": -3.7, "RPBE": -1.3, "optB86b-vdW": -2.3}, "400 °C": {"r²SCAN": 3.6, "PBEsol": 3.5, "RPBE": 4.8, "optB86b-vdW": 4.3}, "800 °C": {"r²SCAN": 6.9, "PBEsol": 6.9, "RPBE": 7.7, "optB86b-vdW": 7.3}}}, "the lowest form, in r²SCAN": {"form": "The guest is on a site of Ni, 0.3 Å from its centre. Empty site: Ni (2.3 Å from the guest).", "guest's nearest atoms' distances, Å": {"Ni": [2.38, 2.48, 2.48, 2.56, 2.6, 2.67, 2.67], "Si": [2.46, 2.46, 2.68, 2.69, 2.79, 3.03]}, "guest's Bader charge, e": 0.04, "guest's Bader volume, Å³": 13.6, "guest's moment, μB": 0.0, "relaxation volume, Å³": 2.9, "atoms around the guest (x y z from it, Å)": "Ni 0.81 0.00 2.24; Si -1.15 1.97 -0.92; Si -1.15 -1.97 -0.92; Ni -0.86 1.86 1.39; Ni -0.86 -1.86 1.39; Ni 2.53 0.00 0.35; Ni -1.67 0.00 -2.00; Ni 1.52 1.81 -1.24; Ni 1.52 -1.81 -1.24; Si 1.49 1.94 1.10; Si 1.49 -1.94 1.10; Si 1.04 0.00 -2.59; Si -1.48 0.00 2.64"}, "the highest saddle, in r²SCAN": {"on a hop in which": "the guest moves 2.46 Å", "guest's nearest atoms' distances, Å": {"Ni": [2.28, 2.32, 2.65, 2.8, 2.86], "Si": [2.31, 2.33, 2.91]}, "guest's Bader charge, e": -0.1, "guest's Bader volume, Å³": 15.2, "guest's moment, μB": 0.0, "relaxation volume, Å³": 6.0, "atoms around the guest (x y z from it, Å)": "Ni 0.32 0.96 -2.05; Si -1.80 1.03 1.03; Ni -0.21 -1.00 2.09; Si 1.86 -1.12 -0.85; Ni -2.15 0.79 -1.34; Ni -0.79 2.67 -0.30; Ni 2.27 -0.92 1.48; Si -0.92 -0.97 -2.59; Ni 0.91 -2.80 0.43; Si 1.02 0.88 2.71; Si 1.48 2.70 -0.75; Ni 2.76 0.91 -1.37; Ni -2.66 -1.02 1.49; Si -1.36 -2.80 0.87"}, "path": {"about": "Energies here are r²SCAN's with the quicker settings, over form A, which is the lowest with the final ones. These hops can be repeated without end, and each round advances the guest by 1.85 Å along [0 1 0] on average.", "forms": {"A": {"energy, eV": 0.0, "form": "The guest is on a site of Ni, 0.3 Å from its centre. Empty site: Ni (2.3 Å from the guest)."}, "B": {"energy, eV": 0.17, "form": "The guest is on a site of Ni, 0.29 Å from its centre. Empty site: Ni (2.5 Å from the guest)."}, "C": {"energy, eV": 0.3, "form": "The guest is on a site of Ni, 0.1 Å from its centre. Empty site: Ni (2.6 Å from the guest)."}, "D": {"energy, eV": 0.36, "form": "The guest is on a site of Ni, 0.12 Å from its centre. Empty site: Ni (2.5 Å from the guest)."}}, "hops": [{"from": "A", "to": "B", "in which": "an atom of Ni moves 2.52 Å", "top, eV": 1.03}, {"from": "B", "to": "C", "in which": "the guest moves 2.45 Å", "top, eV": 1.08}, {"from": "C", "to": "D", "in which": "an atom of Ni moves 2.32 Å", "top, eV": 1.18}, {"from": "D", "to": "D", "in which": "the guest moves 2.46 Å", "top, eV": 1.2}, {"from": "D", "to": "C", "in which": "an atom of Ni moves 2.32 Å", "top, eV": 1.18}, {"from": "C", "to": "B", "in which": "the guest moves 2.45 Å", "top, eV": 1.08}, {"from": "B", "to": "A", "in which": "an atom of Ni moves 2.52 Å", "top, eV": 1.03}]}, "run_times": ["r²SCAN relaxation of the perfect supercell, in our DFT code (96 atoms): 31 s on 16 vCPUs (AMD EPYC).", "r²SCAN single points at the full cutoff, on the fine mesh with a search for lower electronic states, and on the coarse mesh, in our DFT code, 12 runs (95 to 96 atoms): 29 to 41 s each on one H100.", "single points in PBEsol, RPBE, optB86b-vdW, in our DFT code, 4 runs (95 to 96 atoms): 10 to 51 s each on one H100.", "relaxations of a reference crystal or molecule in each functional, in our DFT code, 8 runs (1 to 12 atoms): 6 to 52 s each on 8 vCPUs (AMD EPYC).", "a search for forms and paths with the learned potential PET-OMat-S 1.0, which only proposes structures (95 atoms): 726 s on 8 vCPUs (AMD EPYC).", "a stretch of the search for the lowest path, which is many r²SCAN relaxations and elastic bands, in our DFT code (95 atoms): 210 s on one H100.", "a search for single sites' forms with the learned potential PET-OMat-S 1.0, which only proposes structures, 2 runs (95 to 96 atoms): 66 to 501 s each on 4 vCPUs (AMD EPYC).", "r²SCAN relaxations of one site, in our DFT code, 2 runs (95 to 96 atoms): 95 to 171 s each on 8 vCPUs (AMD EPYC, Intel Xeon 6975P-C)."]}